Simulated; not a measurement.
{"formula": "Cs2KRuO4", "space_group": "I-4", "property": "relaxed structure and formation energy", "method": {"name": "r²SCAN", "program": "dft", "known_error": "On oxides and halides in our tests, it missed measured formation enthalpies by 0.07 eV per atom and volumes by 1% on average. Its competing phases and elements may have used any of our builds. Put on one zero, their energies agreed within 0.13 meV per atom in nine of ten, but about one magnetic run in fifty ended in another state."}, "notes": ["A learned potential took the relaxation's first steps, and DFT finished it. No distortion of lower symmetry was looked for, except any that an order of spins or orbitals brings, so the crystal may be unstable against one.", "The hull is built from a list of measured and predicted phases of these elements, in the same method. Most of those were relaxed by a learned potential and then loosely by DFT, which in a few left the potential's cell as it was.", "In our tests the cohesive energies of 22 transition metals missed by 0.4 eV per atom on average, and a compound carries its elements' errors in proportion.", "A label such as Cs1 counts that element's sites, in the structure's order.", "The formation energy is relative to bcc Cs, bcc K, hcp Ru and O₂ molecules.", "Our list of phases has no other structure of this formula, so none was compared.", "Its gap is called direct or indirect in the zone of the magnetic cell, which is twice as large as the crystal's primitive cell and folds its bands.", "The calculation leaves out spin–orbit coupling, which is strong on Ru, and can change or remove the moments, and with them the order and any gap.", "r²SCAN can choose the wrong magnetic order, or give one to a crystal that really has none."], "caution": "Some of these results are doubtful; see the notes after them.", "values": {"formation_energy_eV_per_atom": -1.423, "energy_above_hull_meV_per_atom": 37, "cohesive_energy_eV_per_atom": 3.91, "band_gap_eV": 1.07, "gap_is_direct": false, "least_direct_gap_eV": 1.09, "density_g_per_cm3": 4.39, "volume_Å3_per_atom": 22.2, "magnetic_order": "antiferromagnetic", "kind_of_order_is_decided_in_this_method": true, "net_moment_μB_per_formula_unit": 0.0, "dimensions_of_bonding": 3, "is_polar": false, "nearest_neighbours_Å": {"Ru–O": 1.82, "K–O": 2.59, "Cs–O": 2.93}, "neighbours": {"Cs1": "8 O (4 at 2.93 and 4 at 3.59 Å)", "Cs2": "8 O (4 at 3.27 and 4 at 3.48 Å)", "K": "4 O at 2.59 Å [KO₄, with angles of 101 and 128°]", "Ru": "4 O at 1.82 Å [RuO₄, with angles of 101 and 128°]", "O": "1 Ru at 1.82 Å, 1 K at 2.59 Å and 4 Cs at 2.93 to 3.59 Å"}, "shortest_distances_of_other_pairs_Å": {"Cs–K": 3.87, "Cs–Ru": 3.87, "Cs–Cs": 3.9, "K–Ru": 3.9}, "lowest_mixture_of_other_formulas": [{"formula": "Cs3RuO4", "space_group": "Pnma", "share_of_atoms": 0.5, "formation_energy_eV_per_atom": -1.446, "structure_is_from": "Alexandria"}, {"formula": "K4RuO5", "space_group": "P-1", "share_of_atoms": 0.312, "formation_energy_eV_per_atom": -1.508, "structure_is_by_analogy": true}, {"formula": "Cs2RuO3", "space_group": "P-62c", "share_of_atoms": 0.188, "formation_energy_eV_per_atom": -1.419, "structure_is_from": "our own calculations"}], "energy_above_that_mixture_meV_per_atom": 37}, "structure": {"cell": {"a": 6.778, "c": 7.73}, "sites": [["Cs", "2a", 0, 0, 0], ["Cs", "2c", 0, 0.5, 0.25], ["K", "2b", 0, 0, 0.5], ["Ru", "2d", 0, 0.5, 0.75], ["O", "8g", 0.1498, 0.3098, 0.6469]], "relaxed_in": "r²SCAN", "before_relaxation": {"source": "a calculated one from the Alexandria database", "space_group": "I-4", "cell": {"a": 6.802, "c": 8.142}, "sites": [["Cs", "2a", 0, 0, 0], ["Cs", "2c", 0, 0.5, 0.25], ["K", "2b", 0, 0, 0.5], ["Ru", "2d", 0, 0.5, 0.75], ["O", "8g", 0.1513, 0.309, 0.6484]]}}, "notes_on_the_results": {"notes": ["Without a U, the gap in r²SCAN of a compound with moments on an open d shell can be several times too narrow."]}, "run_times": {"relaxation_and_ground_state": ["The learned potential PET-MAD, first guess at the structure, which DFT may not use (8 atoms): 11 s on 4 vCPUs (AMD EPYC).", "r²SCAN single point, 6 runs: from 8 s (8 atoms, 128 k-points, spin-polarised, light settings) to 17 s (8 atoms, 6×6×6 k-mesh, spin-polarised) on 4 vCPUs, summing to 70 s.", "r²SCAN single point, 3 runs (16 atoms, spin-polarised): from 13 s (64 k-points, light settings) to 15 s (108 k-points) on 16 vCPUs (Intel Xeon), summing to 43 s.", "r²SCAN relaxation (8 atoms, 108 k-points, spin-polarised, 6 steps): 10 s on 16 vCPUs (Intel Xeon).", "r²SCAN single point with band energies, 3 runs (16 atoms, 108 k-points, spin-polarised): from 22 s (bands at 15 k-points) to 59 s (bands at 73 k-points) on 16 vCPUs (Intel Xeon), summing to 2.0 min.", "Together these used 52 vCPU-minutes."]}}